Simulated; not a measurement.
{"material": "amorphous B₅₅C₂₄H₁₄N₇ at 2.151 g/cm³", "family": "covalent amorphous films", "design": {"base": "B", "second": "H", "second_percent": 14, "third": "N", "third_percent": 7, "fourth": "C", "fourth_percent": 24, "packing": 81}, "nominal_atomic_percent": {"B": 55.0, "C": 24.0, "H": 14.0, "N": 7.0}, "method": "One cell of this glass, which learned potentials quenched from the melt and DFT then relaxed. One cell's values scatter about the glass's. Springs hindered gas molecules from forming while it was hot, and where there is Si they also hinder any O from bonding to C or H. The density is an input. So fast a quench leaves far more dangling bonds than a real film has, and the composition may really crystallise or unmix. VASP then calculated the cells in r²SCAN+rVV10 at one k-point, without spin. A cell counts as relaxed if no force is over 0.15 eV/Å. A learned potential proposes how the ions follow a strain or a field, and directions in which it slides are pinned. That can leave one cell's modulus a fifth too high. The moduli are Voigt's averages, an upper bound. Neighbours are counted within 0.4 Å of the sum of their covalent radii but not across four-membered rings, and their means are over the atoms other than hydrogen. The mean bond length averages each kind of bond's median, and leaves out bonds to hydrogen. The formation energy is from the elements' crystals and molecules, whose runs had their own cutoff and k-meshes, with no correction. The electrons' responses are plain r²SCAN's. The spectrum is of independent electrons on a finer mesh, with the empty bands raised by HSE06's shift. The index is at 633 nm, from ε∞ in a finite field, with that spectrum's dispersion. A defect's absorption can pull a cell's index below √ε∞.", "check_against_measurements": {"summary": "Against measurements on deposited films, at their measured densities, this method's mean error, and its root-mean-square error in a change, were: Young's modulus 15% high and 31% (9 cases, and 4 with no value); index 31% high and 76% (10 cases, and 7 with no value); dielectric constant κ 4% low and 23% (13 cases, and 1 with no value). Over amorphous materials of all sorts, they were 1% high and 2% for 50 bond lengths, and 1% high and 13% for 53 coordination numbers. The index did no better than predicting no change. No formation energy or thermal conductivity was compared.", "properties": {"Young's modulus": {"bar": "missed, with an error in a change of 31%, against a bar of 22% and 143% for predicting no change", "least_change_taken_as_resolved": "37%"}, "dielectric constant κ": {"bar": "missed, with an error in a change of 23%, against a bar of 15% and 40% for predicting no change", "least_change_taken_as_resolved": "27%"}, "mean bond length": {"bar": "missed, with an error in a change of 2.7% among films, against a bar of 2% and 22% for predicting no change", "least_change_taken_as_resolved": "4%"}, "mean coordination number": {"bar": "missed, with an error in a change of 13% (15% among films), against a bar of 10% and 69% for predicting no change", "least_change_taken_as_resolved": "17%"}}, "failed": {"refractive index": "an error in a change of 76%, against a bar of 3.5% and 18% for predicting no change"}}, "atoms_in_the_cell": {"B": 62, "C": 27, "H": 16, "N": 8}, "density_g_per_cm3": 2.151, "youngs_modulus_gpa": 235.609, "mean_coordination": 4.443, "mean_bond_length_angstrom": 1.672, "formation_energy_ev_per_atom": 0.066, "pressure_gpa": 1.217, "bulk_modulus_gpa": 149.059, "shear_modulus_gpa": 95.268, "failures": [], "structure_from_the_learned_potential": {"cubic_cell_side_angstrom": 9.534, "positions_angstrom": {"B": [[8.954, 8.969, 3.041], [5.829, 4.961, 5.655], [9.055, 0.166, 5.635], [8.776, 8.093, 7.696], [6.926, 6.234, 6.371], [0.773, 6.916, 2.01], [6.047, 2.174, 9.181], [1.676, 1.978, 6.545], [3.725, 7.512, 0.911], [2.425, 6.865, 7.759], [5.084, 2.543, 1.559], [4.014, 0.582, 9.166], [5.54, 2.779, 4.224], [9.46, 2.964, 8.562], [4.113, 4.979, 6.371], [5.899, 1.009, 6.532], [7.643, 4.199, 4.35], [3.198, 6.436, 9.175], [1.746, 6.203, 6.281], [1.483, 5.349, 2.282], [0.043, 6.956, 6.376], [5.474, 4.647, 9.475], [3.766, 2.071, 5.338], [5.583, 8.616, 8.256], [3.886, 3.146, 0.144], [6.018, 6.922, 7.836], [8.029, 3.247, 0.148], [3.131, 9.287, 0.832], [0.377, 4.125, 7.281], [0.976, 1.463, 8.097], [7.098, 4.521, 8.934], [1.674, 3.661, 6.311], [1.68, 3.09, 7.951], [9.167, 8.723, 0.464], [2.32, 5.004, 0.18], [2.185, 7.827, 6.357], [8.594, 6.69, 4.168], [4.091, 5.18, 1.859], [0.236, 6.363, 9.438], [4.527, 8.132, 5.964], [5.145, 6.528, 6.28], [6.45, 6.114, 9.431], [2.378, 4.019, 4.392], [7.51, 5.962, 8.032], [2.106, 7.991, 9.427], [4.805, 8.742, 0.397], [0.587, 5.734, 7.418], [4.923, 7.091, 9.188], [5.851, 3.56, 8.204], [8.428, 1.923, 6.973], [4.244, 6.091, 7.781], [7.89, 1.089, 1.362], [7.143, 4.369, 7.14], [2.275, 0.247, 8.711], [9.517, 4.341, 3.89], [5.282, 3.593, 6.641], [4.228, 4.276, 8.0], [3.525, 0.275, 7.406], [0.15, 3.649, 0.789], [3.593, 1.732, 3.051], [7.625, 0.547, 8.453], [0.05, 2.922, 5.872]], "C": [[2.255, 8.508, 7.732], [5.153, 1.837, 2.996], [8.5, 3.44, 7.157], [8.532, 1.912, 3.685], [8.638, 8.31, 6.208], [2.843, 3.778, 8.786], [0.667, 5.123, 0.64], [8.085, 7.088, 5.568], [4.895, 4.039, 1.222], [2.601, 4.853, 5.735], [8.984, 6.589, 8.092], [4.653, 1.849, 0.175], [0.066, 7.558, 3.275], [2.725, 0.605, 2.208], [6.085, 4.225, 4.245], [8.54, 0.503, 4.191], [4.993, 9.295, 6.939], [2.888, 1.069, 6.145], [8.55, 9.325, 1.658], [8.285, 3.453, 1.687], [2.579, 0.09, 5.16], [0.249, 1.257, 6.535], [7.425, 1.665, 0.013], [3.204, 8.357, 5.151], [8.171, 2.203, 2.371], [4.191, 6.69, 2.241], [8.823, 3.062, 4.507]], "H": [[1.8, 0.309, 4.445], [0.873, 7.592, 4.032], [3.531, 6.82, 3.09], [0.956, 2.82, 1.114], [5.179, 7.063, 2.505], [5.661, 0.878, 2.864], [7.488, 0.143, 4.193], [5.637, 9.0, 1.205], [6.599, 9.127, 8.735], [7.029, 6.652, 0.797], [2.602, 9.324, 2.92], [1.7, 0.966, 2.059], [2.995, 7.726, 4.301], [2.612, 3.757, 1.817], [7.978, 4.398, 2.098], [5.888, 4.815, 3.352]], "N": [[1.304, 4.555, 3.513], [3.196, 2.79, 4.131], [0.748, 7.631, 0.598], [5.236, 2.267, 5.71], [2.718, 4.768, 1.729], [8.454, 5.291, 3.952], [8.732, 9.099, 8.677], [7.241, 1.062, 7.028]]}}, "structure_relaxed_by_dft": {"cubic_cell_side_angstrom": 9.534, "positions_angstrom": {"B": [[8.991, 9.026, 3.055], [5.808, 4.95, 5.678], [9.067, 0.164, 5.656], [8.826, 8.045, 7.737], [6.949, 6.229, 6.409], [0.899, 7.007, 2.102], [6.132, 2.176, 9.143], [1.71, 2.035, 6.478], [3.76, 7.496, 0.898], [2.547, 6.9, 7.693], [5.029, 2.533, 1.565], [4.078, 0.578, 9.127], [5.558, 2.759, 4.234], [9.315, 3.138, 8.508], [4.097, 4.944, 6.36], [5.875, 0.994, 6.517], [7.631, 4.251, 4.302], [3.157, 6.429, 9.172], [1.754, 6.15, 6.292], [1.483, 5.427, 2.234], [0.26, 7.079, 6.096], [5.434, 4.621, 9.517], [3.738, 2.081, 5.323], [5.598, 8.609, 8.256], [3.892, 3.125, 0.086], [6.006, 6.922, 7.865], [8.024, 3.256, 0.122], [3.183, 9.284, 0.822], [0.329, 4.159, 7.155], [1.102, 1.388, 7.992], [7.047, 4.53, 8.94], [1.678, 3.653, 6.309], [1.603, 3.05, 8.028], [9.183, 8.698, 0.485], [2.318, 5.013, 0.22], [2.034, 7.87, 6.342], [8.63, 6.716, 4.152], [4.125, 5.193, 1.929], [0.217, 6.333, 0.007], [4.501, 8.1, 5.964], [5.133, 6.511, 6.279], [6.426, 6.093, 9.491], [2.347, 4.003, 4.329], [7.512, 5.978, 8.085], [2.133, 7.981, 9.435], [4.83, 8.752, 0.411], [0.418, 5.768, 7.288], [4.959, 7.096, 9.2], [5.85, 3.537, 8.205], [8.359, 1.939, 6.937], [4.24, 6.052, 7.805], [7.961, 1.092, 1.359], [7.092, 4.42, 7.147], [2.312, 0.222, 8.693], [9.49, 4.378, 3.856], [5.254, 3.572, 6.659], [4.186, 4.261, 8.021], [3.539, 0.268, 7.362], [0.148, 3.614, 0.712], [3.577, 1.732, 3.032], [7.656, 0.505, 8.426], [9.502, 2.921, 5.903]], "C": [[2.289, 8.488, 7.721], [5.147, 1.82, 3.016], [8.417, 3.46, 7.124], [8.477, 1.959, 3.726], [8.739, 8.283, 6.217], [2.769, 3.744, 8.847], [0.628, 5.092, 0.757], [8.121, 7.083, 5.567], [4.903, 4.024, 1.291], [2.588, 4.835, 5.705], [8.984, 6.543, 8.202], [4.701, 1.859, 0.132], [0.099, 7.622, 3.315], [2.75, 0.608, 2.18], [6.083, 4.212, 4.258], [8.563, 0.551, 4.217], [4.99, 9.278, 6.927], [2.875, 1.055, 6.143], [8.609, 9.339, 1.667], [8.169, 3.451, 1.67], [2.535, 0.069, 5.151], [0.213, 1.264, 6.592], [7.48, 1.616, 9.523], [3.14, 8.331, 5.148], [8.115, 2.234, 2.374], [4.236, 6.705, 2.262], [8.817, 3.078, 4.522]], "H": [[1.74, 0.297, 4.44], [0.878, 7.716, 4.107], [3.541, 6.861, 3.087], [0.878, 2.738, 1.089], [5.218, 7.104, 2.538], [5.638, 0.851, 2.859], [7.539, 0.11, 4.145], [5.671, 9.017, 1.214], [6.613, 9.103, 8.755], [7.004, 6.577, 0.893], [2.727, 9.334, 2.924], [1.693, 0.897, 2.077], [2.921, 7.713, 4.285], [2.611, 3.791, 1.853], [8.009, 4.436, 2.068], [5.843, 4.811, 3.376]], "N": [[1.266, 4.526, 3.477], [3.133, 2.749, 4.111], [0.784, 7.632, 0.632], [5.216, 2.251, 5.707], [2.752, 4.796, 1.743], [8.419, 5.334, 3.877], [8.744, 9.054, 8.687], [7.22, 1.036, 6.996]]}}, "run_times": ["melt and quenches on learned NEPs in LAMMPS, and an anneal on PET-MAD-S 1.6, 6 runs (108 to 113 atoms): 3,643 to 7,001 s each on 4 vCPUs (AMD EPYC, Intel Xeon).", "r²SCAN+rVV10 relaxation in VASP, 6 runs (108 to 113 atoms): 521 to 847 s each on 16 vCPUs (AMD EPYC, Intel Xeon).", "r²SCAN response to a field in VASP, 4 runs (111 to 113 atoms): 795 to 1,483 s each on 16 vCPUs (AMD EPYC).", "r²SCAN+rVV10 force constants in VASP, 4 runs (111 to 113 atoms): 368 to 1,148 s each on 16 vCPUs (AMD EPYC, Intel Xeon).", "r²SCAN+rVV10 elastic constants in VASP, 5 runs (108 to 113 atoms): 544 to 1,010 s each on 16 vCPUs (AMD EPYC, Intel Xeon).", "HSE06 levels in VASP, 4 runs (111 to 113 atoms): 43 to 89 s each on 16 vCPUs (AMD EPYC, Intel Xeon).", "r²SCAN optical spectrum in VASP, 4 runs (111 to 113 atoms): 245 to 339 s each on 16 vCPUs (AMD EPYC).", "r²SCAN+rVV10 elastic constants in VASP, with no result: 497 s on 16 vCPUs (AMD EPYC)."]}